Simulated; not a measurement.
{"formula": "LaRhGe2Si", "space_group": "I4mm", "property": "orbital make-up of the electronic states", "method": {"name": "r²SCAN, with Löwdin's projections of the states", "program": "our DFT code", "known_error": "In our tests on 61 crystals, our DFT code and VASP agreed within 0.05 eV on a centre and 1 point on a share nine times in ten, but another choice of orbitals often changes a share by 10 to 60% of itself, and typically moves a centre by 0.1 eV, or by 0.3 for an early metal's d and 0.7 for a metal's p."}, "notes": ["Our DFT code projects the states on free atoms' orbitals, made orthogonal by Löwdin's method, and our own script averages over energy, so counts and shares are approximate.", "A shell's centre is the mean energy of the middle 80% of its filled states, over all its element's atoms, and its marks are the means around their 10% and 90% points. Its count includes its share of the bonds, so a formally empty shell has one too.", "Energies are from the Fermi level, and states are counted down to −12 eV, or −17 for La 5d, Ge 4s, Ge 4p and Si 3p. A shell may have gaps between its marks, so its centre is a mean and needn't be a level. Weight in a distant band can pull a mark far out, and the centre too.", "Densities of states are of both spins, and are converged to about 5%, except beside narrow peaks and in dips. Those at the Fermi level are averaged over about 0.1 eV, so beside a steep edge they take in its tail.", "The rest of the states lies in shells that aren't named, such as most elements' outer s, or in no orbital, as between the atoms. Most metals' empty p shells aren't projected on, so their neighbours' counts and shares take in part of that weight.", "The d shell of La is wide enough to take in part of the neighbours' states, so its weight in the filled states and at the Fermi level can be too high.", "The f shell of La is empty in the free atom, so its count is mixed in from other states, and its weight in the filled states and at the Fermi level depends much on the projection."], "values": {"filled_shells": {"La 5d": {"electrons_per_atom": 2.2, "centre_eV": -3.19, "lower_mark_eV": -8.8, "upper_mark_eV": -0.8}, "La 4f": {"electrons_per_atom": 0.2, "centre_eV": -1.85, "lower_mark_eV": -5.7, "upper_mark_eV": -0.2}, "Rh 4d": {"electrons_per_atom": 8.4, "centre_eV": -3.18, "lower_mark_eV": -5.2, "upper_mark_eV": -1.5}, "Ge 4s": {"electrons_per_atom": 1.4, "centre_eV": -8.68, "lower_mark_eV": -11.2, "upper_mark_eV": -3.0}, "Ge 4p": {"electrons_per_atom": 2.6, "centre_eV": -3.58, "lower_mark_eV": -7.7, "upper_mark_eV": -1.1}, "Si 3p": {"electrons_per_atom": 2.6, "centre_eV": -3.44, "lower_mark_eV": -8.1, "upper_mark_eV": -0.9}}, "states_at_the_fermi_level_per_eV_per_atom": 0.33, "mean_states_per_eV_per_atom_in_ranges_from_the_fermi_level": {"−1.5 to 0 eV": 0.43, "−0.3 to 0 eV": 0.31, "0 to 0.3 eV": 0.35, "0 to 1.5 eV": 0.33}, "shares_at_the_fermi_level_percent": {"Ge 4p": 25, "Rh 4d": 21, "Si 3p": 18, "La 5d": 16, "Ge 4s": 7, "La 4f": 6, "the rest": 7}, "states_at_the_fermi_level_per_eV_per_atom_of_its_element": {"La 5d": 0.26, "La 4f": 0.1, "Rh 4d": 0.35, "Ge 4s": 0.054, "Ge 4p": 0.21, "Si 3p": 0.3}}, "structure": {"cell": {"a": 4.402, "c": 9.911}, "sites": [["La", "2a", 0, 0, 0], ["Rh", "2a", 0, 0, 0.3496], ["Ge", "4b", 0, 0.5, 0.2382], ["Si", "2a", 0, 0, 0.584]], "relaxed_in": "r²SCAN", "starting_structure": "a calculated one from the Open Quantum Materials Database"}, "ground_state": {"method": "r²SCAN", "program": "our DFT code", "energy_above_hull_meV_per_atom": 13, "magnetic_order": "none"}, "notes_on_the_results": {"notes": ["Within 1.5 eV of the Fermi level the density of states, per eV and atom and averaged over about 0.1 eV, is highest (0.76) at −1.45 eV. Within 1.5 eV of the Fermi level it is lowest (0.19) at +0.85 eV."]}, "run_times": {"this_property": ["Our DFT code, r²SCAN single point with density of states (5 atoms, 9×9×9 k-mesh, 16×16×16 k-mesh for the density of states): 49 s on 4 vCPUs (AMD EPYC)."]}}